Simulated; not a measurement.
{"material": "amorphous Al₆₈La₃₂ oxide", "family": "amorphous high-κ oxides", "design": {"base": "Al", "second": "La", "second_percent": 32, "third": null, "third_percent": 0, "fourth": null, "fourth_percent": 0, "nitrogen": 0}, "nominal_atomic_percent": {"Al": 27.2, "La": 12.8, "O": 60.0}, "method": "One cell of this glass, which learned potentials quenched from the melt and DFT then relaxed. One cell's values scatter about the glass's. Springs kept the hot anions from pairing. So fast a quench leaves more disorder than a real glass has, and the composition may really crystallise or unmix. VASP then calculated the cells in r²SCAN+rVV10 at one k-point, without spin. A cell counts as relaxed if no force is over 0.15 eV/Å. A learned potential proposes how the ions follow a strain or a field, and directions in which it slides are pinned. That can leave one cell's modulus a fifth too high. The moduli are Voigt's averages, an upper bound. Neighbours are counted within 1.32 times the cation's usual distance to its three nearest anions, and their means are over the cations. The mean bond length averages each kind of bond's median. The formation energy is from the elements' crystals and molecules, whose runs had their own cutoff and k-meshes, with no correction. The electrons' responses are plain r²SCAN's. The spectrum is of independent electrons on a finer mesh, with the empty bands raised by HSE06's shift. Tauc's line is fitted where α is 30,000 to 200,000 per cm, and no gap is given where it ends well below the cells' lowest transitions. The index is at 633 nm, from ε∞ in a finite field, with that spectrum's dispersion.", "check_against_measurements": {"summary": "Against measurements on dense films and bulk glasses of oxides and oxynitrides, this method's mean error, and its root-mean-square error in a change, were: density 1% low and 5% (45 cases); Young's modulus 18% low and 21% (29 cases); index 1% high and 3% (34 cases); dielectric constant κ 3% low and 37% (76 cases); Tauc gap 13% low and 23% (31 cases, and 1 with no value). Over amorphous materials of all sorts, they were 1% high and 2% for 50 bond lengths, and 1% high and 13% for 53 coordination numbers. No formation energy or thermal conductivity was compared.", "properties": {"density": {"bar": "met", "least_change_taken_as_resolved": "12%"}, "Young's modulus": {"bar": "missed, with an error in a change of 21% (23% among films), against a bar of 11% and 64% for predicting no change", "least_change_taken_as_resolved": "26%"}, "refractive index": {"bar": "missed, with an error in a change of 4.1% among films, against a bar of 3.5% and 19% for predicting no change", "least_change_taken_as_resolved": "7%"}, "dielectric constant κ": {"bar": "missed, with an error in a change of 37% (45% among films), against a bar of 15% and 90% for predicting no change", "least_change_taken_as_resolved": "57%"}, "Tauc gap": {"bar": "missed, with an error in a change of 23%, against a bar of 9% and 39% for predicting no change", "least_change_taken_as_resolved": "26%"}, "mean bond length": {"bar": "missed, with an error in a change of 2.7% among films, against a bar of 2% and 22% for predicting no change", "least_change_taken_as_resolved": "4%"}, "mean coordination number": {"bar": "missed, with an error in a change of 13% (15% among films), against a bar of 10% and 69% for predicting no change", "least_change_taken_as_resolved": "17%"}}}, "atoms_in_the_cell": {"Al": 27, "La": 13, "O": 60}, "density_g_per_cm3": 4.385, "youngs_modulus_gpa": 97.727, "mean_coordination": 5.1, "mean_bond_length_angstrom": 2.104, "formation_energy_ev_per_atom": -3.381, "bulk_modulus_gpa": 88.311, "shear_modulus_gpa": 37.143, "failures": [], "structure_from_the_learned_potential": {"cubic_cell_side_angstrom": 10.972, "positions_angstrom": {"Al": [[6.998, 6.846, 6.44], [2.465, 5.125, 3.504], [2.156, 1.744, 7.758], [10.274, 9.695, 4.804], [10.325, 5.854, 2.394], [4.469, 6.182, 1.507], [9.87, 6.779, 5.115], [10.256, 1.084, 3.641], [5.943, 2.021, 4.567], [10.565, 7.874, 10.226], [2.159, 1.166, 10.812], [3.764, 10.174, 1.028], [8.793, 5.143, 10.465], [3.087, 10.552, 6.917], [4.508, 7.932, 7.65], [3.091, 7.567, 10.911], [5.374, 5.627, 9.256], [6.92, 4.187, 6.403], [8.965, 8.695, 7.379], [5.243, 1.907, 1.421], [7.326, 2.141, 10.318], [7.128, 10.279, 3.858], [4.55, 2.751, 9.51], [8.082, 0.779, 1.323], [3.143, 3.734, 0.922], [7.362, 7.288, 9.615], [9.375, 3.403, 8.494]], "La": [[1.569, 5.162, 9.034], [8.345, 1.012, 6.457], [0.159, 3.737, 5.335], [4.314, 8.321, 4.128], [0.019, 3.011, 1.141], [3.859, 4.762, 6.302], [5.974, 10.209, 9.534], [1.176, 8.062, 6.747], [7.395, 4.559, 3.055], [7.791, 8.122, 1.738], [2.613, 1.239, 3.82], [10.361, 10.85, 9.251], [0.919, 9.003, 1.986]], "O": [[10.108, 1.713, 5.278], [5.522, 7.418, 8.982], [6.126, 5.34, 7.514], [4.873, 0.46, 0.533], [1.637, 0.027, 7.926], [4.694, 3.206, 0.267], [9.297, 4.873, 1.265], [10.236, 4.757, 9.269], [0.577, 2.315, 3.304], [8.159, 0.608, 10.541], [7.041, 5.487, 5.204], [4.146, 8.954, 10.801], [0.391, 10.635, 3.719], [7.147, 8.675, 10.665], [3.08, 1.789, 9.356], [6.238, 0.343, 4.947], [10.936, 8.094, 4.526], [0.032, 6.009, 6.243], [2.124, 10.523, 0.463], [10.137, 7.497, 1.991], [8.556, 7.742, 5.762], [3.182, 7.429, 1.766], [8.417, 3.405, 10.01], [3.465, 10.156, 2.758], [7.87, 7.387, 7.961], [6.976, 5.606, 10.168], [1.773, 4.279, 0.049], [2.491, 3.731, 4.618], [0.524, 1.583, 10.435], [2.574, 2.108, 1.342], [9.509, 1.325, 2.077], [9.077, 6.914, 10.441], [4.284, 9.679, 7.856], [10.453, 9.369, 0.169], [5.416, 7.63, 6.188], [2.727, 9.435, 5.626], [3.068, 6.852, 7.695], [0.885, 5.137, 2.76], [1.368, 7.37, 10.431], [8.836, 10.556, 4.275], [10.435, 8.327, 8.515], [4.903, 2.111, 3.132], [5.577, 3.101, 5.939], [8.052, 10.135, 7.982], [4.191, 4.294, 8.783], [7.236, 10.509, 2.112], [1.602, 3.377, 7.395], [9.464, 5.548, 3.915], [9.855, 1.792, 8.129], [6.978, 2.241, 1.139], [10.214, 9.812, 6.525], [6.567, 8.652, 3.725], [7.521, 2.721, 4.265], [8.429, 3.624, 7.029], [4.118, 6.072, 10.724], [6.035, 1.895, 9.185], [3.199, 1.26, 6.351], [3.661, 4.769, 2.233], [3.117, 6.323, 4.591], [6.056, 6.354, 2.126]]}}, "structure_relaxed_by_dft": {"cubic_cell_side_angstrom": 10.978, "positions_angstrom": {"Al": [[7.005, 6.868, 6.438], [2.474, 5.123, 3.502], [2.137, 1.745, 7.771], [10.303, 9.704, 4.811], [10.337, 5.85, 2.4], [4.464, 6.184, 1.501], [9.879, 6.783, 5.119], [10.258, 1.082, 3.639], [5.963, 2.018, 4.552], [10.558, 7.874, 10.247], [2.161, 1.158, 10.821], [3.771, 10.178, 1.038], [8.785, 5.147, 10.481], [3.08, 10.562, 6.928], [4.505, 7.943, 7.659], [3.084, 7.576, 10.909], [5.362, 5.636, 9.258], [6.914, 4.208, 6.421], [8.969, 8.702, 7.384], [5.254, 1.904, 1.423], [7.329, 2.143, 10.319], [7.156, 10.285, 3.865], [4.549, 2.745, 9.515], [8.09, 0.78, 1.318], [3.142, 3.729, 0.921], [7.358, 7.289, 9.615], [9.373, 3.416, 8.505]], "La": [[1.57, 5.171, 9.038], [8.357, 1.022, 6.46], [0.153, 3.74, 5.337], [4.341, 8.329, 4.136], [0.016, 3.01, 1.133], [3.839, 4.726, 6.305], [5.965, 10.215, 9.532], [1.17, 8.07, 6.759], [7.395, 4.571, 3.063], [7.802, 8.131, 1.727], [2.605, 1.239, 3.828], [10.363, 10.856, 9.262], [0.915, 9.008, 1.991]], "O": [[10.143, 1.701, 5.288], [5.525, 7.429, 8.986], [6.098, 5.356, 7.51], [4.877, 0.458, 0.536], [1.63, 0.022, 7.942], [4.691, 3.193, 0.269], [9.305, 4.873, 1.272], [10.231, 4.775, 9.276], [0.565, 2.321, 3.3], [8.165, 0.612, 10.541], [7.056, 5.5, 5.215], [4.139, 8.962, 10.809], [0.408, 10.646, 3.722], [7.153, 8.685, 10.659], [3.077, 1.781, 9.366], [6.265, 0.344, 4.956], [10.95, 8.096, 4.525], [0.036, 6.014, 6.252], [2.125, 10.527, 0.48], [10.136, 7.491, 1.988], [8.571, 7.752, 5.767], [3.174, 7.432, 1.763], [8.423, 3.409, 10.024], [3.481, 10.163, 2.773], [7.876, 7.392, 7.964], [6.973, 5.6, 10.156], [1.782, 4.279, 0.036], [2.482, 3.728, 4.615], [0.527, 1.58, 10.434], [2.56, 2.109, 1.343], [9.524, 1.32, 2.066], [9.068, 6.918, 10.455], [4.272, 9.688, 7.873], [10.451, 9.374, 0.181], [5.432, 7.671, 6.2], [2.731, 9.428, 5.644], [3.064, 6.865, 7.71], [0.895, 5.141, 2.755], [1.354, 7.37, 10.436], [8.868, 10.57, 4.27], [10.428, 8.331, 8.534], [4.905, 2.106, 3.132], [5.595, 3.112, 5.913], [8.053, 10.149, 7.97], [4.187, 4.291, 8.793], [7.256, 10.512, 2.118], [1.605, 3.389, 7.394], [9.481, 5.544, 3.923], [9.86, 1.807, 8.135], [6.982, 2.236, 1.134], [10.229, 9.806, 6.534], [6.59, 8.657, 3.732], [7.546, 2.7, 4.226], [8.417, 3.624, 7.041], [4.114, 6.081, 10.72], [6.037, 1.895, 9.185], [3.179, 1.265, 6.356], [3.667, 4.766, 2.23], [3.15, 6.309, 4.593], [6.059, 6.361, 2.117]]}}, "run_times": ["melt and quench on the learned potential PET-MAD-S 1.6 (with VASP's single points, to correct its pressure), 6 runs (100 atoms): 5,394 to 8,168 s each on 4 vCPUs (AMD EPYC).", "r²SCAN+rVV10 relaxation in VASP, 6 runs (100 atoms): 460 to 786 s each on 16 vCPUs (AMD EPYC).", "r²SCAN response to a field in VASP, 4 runs (100 atoms): 2,182 to 2,895 s each on 16 vCPUs (AMD EPYC).", "r²SCAN+rVV10 force constants in VASP, 4 runs (100 atoms): 723 to 911 s each on 16 vCPUs (AMD EPYC).", "r²SCAN+rVV10 elastic constants in VASP, 5 runs (100 atoms): 941 to 4,863 s each on 16 vCPUs (AMD EPYC, Intel Xeon).", "HSE06 levels in VASP, 4 runs (100 atoms): 253 to 362 s each on 16 vCPUs (AMD EPYC).", "r²SCAN optical spectrum in VASP, 4 runs (100 atoms): 766 to 874 s each on 16 vCPUs (AMD EPYC, Intel Xeon).", "r²SCAN+rVV10 elastic constants in VASP, with no result: 1,528 s on 16 vCPUs (AMD EPYC)."]}